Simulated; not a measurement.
{"formula": "TlTbTe2", "space_group": "R-3m", "property": "Seebeck coefficient against doping and temperature", "of": {"carriers": "electrons"}, "method": {"name": "Boltzmann equation at a constant relaxation time, on r²SCAN's bands with spin–orbit coupling and without rVV10", "program": "VASP 6.6.1 and BoltzTraP2 26.3.1", "known_error": "In our tests on 18 doped crystals with gaps under 1 eV in r²SCAN, it missed 76 measured coefficients by 24 μV/K in the median, and nine in ten by under 100."}, "notes": ["The bands are VASP's, with its own PAW files, since our DFT code can't give spin–orbit coupling with the PAW files that we made to hold 4f in the core. So their gap without the coupling can differ from the ground state's.", "BoltzTraP2 interpolated the bands from 374 k-points that symmetry leaves distinct, and misses further points near the edges by about 1 meV.", "Each mass is that of one parabolic band with as many electrons and the same conductivity or Seebeck coefficient. Those are of the electrons alone, and count the undoped crystal's own among them.", "While one sign of carrier conducts, the coefficient depends on how the relaxation time changes with energy, and not on its length. The second set of values has scattering in proportion to the density of states, which in doped crystals missed measurements by more, nearly always falling short, and sometimes had the wrong sign.", "The highest power factor is sought among the dopings of 10¹⁷ to 10²¹ per cm³ that give the coefficient the carriers' own sign, and leave the Fermi level within 0.5 eV of the gap.", "Doping only moves the Fermi level in the static crystal's bands, which is crude at 10²¹ per cm³. Phonon drag and polarons are left out, and whether the crystal can be so doped or so heated isn't calculated.", "The remaining notes are on the crystal's structure and ground state.", "Tb is calculated as trivalent, with its 4f electrons held in the core, so their moment and levels are left out. Its PAW file is pslibrary's, regenerated with an added f projector that was set by agreement with VASP.", "Without spin–orbit coupling, a narrow gap in r²SCAN+rVV10 of a compound of Sb, Te, Hg or Tl can be too wide as well as too narrow.", "With spin–orbit coupling a gap in r²SCAN+rVV10 is usually too narrow, so it needn't be nearer the real one than the gap without.", "The ground state's values with spin–orbit coupling are our DFT code's without it, plus the changes that VASP finds in r²SCAN, since our DFT code can't add it with our PAW files that hold 4f electrons in the core."], "caution": "Some of these results are doubtful; see the notes after them.", "structure": {"cell": {"a": 4.416, "c": 24.267}, "sites": [["Tl", "3a", 0, 0, 0], ["Tb", "3b", 0, 0, 0.5], ["Te", "6c", 0, 0, 0.2388]], "relaxed_in": "r²SCAN+rVV10", "starting_structure": "a calculated one from the Materials Project"}, "values": {"net_doping_per_cm3": [1e+18, 1e+19, 1e+20, 1e+21], "seebeck_coefficient_microvolt_per_K": {"300 K": [-619, -421, -226, -60], "600 K": [-654, -490, -293, -105], "900 K": [-36, -474, -329, -136]}, "seebeck_coefficient_with_scattering_by_density_of_states_microvolt_per_K": {"300 K": [-584, -386, -197, -53], "600 K": [28, -454, -272, -91], "900 K": [356, 139, -292, -116]}, "seebeck_coefficient_by_axis_microvolt_per_K": {"a": {"300 K": [-620, -422, -228, -61], "600 K": [-669, -492, -294, -105], "900 K": [-172, -494, -330, -136]}, "c": {"300 K": [-585, -387, -189, -21], "600 K": [-230, -437, -245, -58], "900 K": [402, 48, -290, -140]}}, "conductivity_over_relaxation_time_1e18_per_ohm_m_s": {"300 K": [0.048, 0.48, 4.8, 43], "600 K": [0.046, 0.45, 4.4, 41], "900 K": [0.19, 0.44, 4.1, 38]}, "conductivity_over_relaxation_time_by_axis_1e18_per_ohm_m_s": {"a": {"300 K": [0.07, 0.7, 6.9, 64], "600 K": [0.067, 0.66, 6.5, 60], "900 K": [0.21, 0.64, 6.1, 56]}, "c": {"300 K": [0.0048, 0.048, 0.44, 2.1], "600 K": [0.0045, 0.032, 0.3, 1.8], "900 K": [0.13, 0.049, 0.23, 1.7]}}, "undoped_seebeck_coefficient_microvolt_per_K": {"600 K": 192, "900 K": 114}, "undoped_seebeck_coefficient_with_scattering_by_density_of_states_microvolt_per_K": {"600 K": 512, "900 K": 337}, "undoped_seebeck_coefficient_by_axis_microvolt_per_K": {"a": {"600 K": 34, "900 K": -5}, "c": {"600 K": 553, "900 K": 391}}, "undoped_conductivity_over_relaxation_time_1e18_per_ohm_m_s": {"600 K": 0.016, "900 K": 0.21}, "undoped_conductivity_over_relaxation_time_by_axis_1e18_per_ohm_m_s": {"a": {"600 K": 0.016, "900 K": 0.22}, "c": {"600 K": 0.014, "900 K": 0.19}}, "undoped_carriers_of_each_sign_per_cm3": {"600 K": 9.2e+16, "900 K": 1.3e+18}, "fermi_level_above_the_conduction_band_bottom_eV": {"300 K": [-0.13, -0.07, 0.0, 0.13], "600 K": [-0.3, -0.18, -0.06, 0.12], "900 K": [-0.44, -0.31, -0.13, 0.1]}, "conductivity_mass_in_electron_masses": {"300 K": [0.58, 0.58, 0.59, 0.65], "600 K": [0.63, 0.63, 0.63, 0.69], "900 K": [0.68, 0.68, 0.68, 0.74]}, "seebeck_mass_in_electron_masses": {"300 K": [2.6, 2.6, 2.6, 2.0], "600 K": [2.3, 2.3, 2.2, 1.9], "900 K": [2.0, 2.0, 2.0, 1.8]}, "highest_power_factor_over_relaxation_time_1e10_W_per_m_K2_s": {"300 K": 28, "600 K": 54, "900 K": 75}, "doping_at_that_power_factor_per_cm3": {"300 K": 2e+20, "600 K": 4e+20, "900 K": 6e+20}, "seebeck_coefficient_at_that_power_factor_microvolt_per_K": {"300 K": -157, "600 K": -171, "900 K": -176}, "gap_of_these_bands_eV": 0.65}, "ground_state": {"method": "r²SCAN+rVV10", "program": "our DFT code", "energy_above_hull_meV_per_atom": 0, "magnetic_order_without_4f_moments": "none"}, "notes_on_the_results": {"notes": ["The undoped crystal's own electrons and holes change the coefficient by 10 μV/K or more up to 10¹⁸ per cm³ at 600 K and up to 10¹⁹ at 900 K, and the second set's often at heavier doping and lower temperature too. Those values hang on the gap, and on giving electrons and holes the same relaxation time. r²SCAN usually makes a gap too narrow. In our DFT code and without spin–orbit coupling, HSE06 gives these bands a gap of 0.94 eV.", "The bands have a gap of 0.65 eV, against a gap of 0.77 eV without spin–orbit coupling. The 4f electrons of Tb are held in the core. That leaves out their moments, which would scatter the carriers, and their levels, which may lie in the gap and trap them.", "Within 0.3 eV of their bottom, the conduction bands have minima at the zone-boundary point k = (0, 0.5, 1) (3 valleys). Here k is in the reciprocal axes of the conventional cell. Valleys with a barrier of under 15 meV between them count as one.", "The undoped values hang on the gap, and the coefficient above all on the assumption that electrons and holes have the same relaxation time. At 600 K they hold only for a perfect crystal, since a real one's defects can outnumber so few carriers. At 300 K the gap is too wide for the sums to give them.", "The values without an axis are for grains of all orientations side by side. It can conduct under 5% as well along c as it does at best, so the coefficient there is of little use, and a few carriers of the other sign can set it.", "The remaining notes are on the crystal's structure and ground state.", "The ground state's band edges weren't searched for again with spin–orbit coupling, so its gap with that may be too wide."]}, "run_times": {"this_property": ["VASP, r²SCAN single point, 2 runs (4 atoms): 15 s (32 k-points, light settings) and 56 s (196 k-points) on 4 vCPUs (AMD EPYC).", "VASP, r²SCAN single point with band energies (4 atoms, 196 k-points, bands at 107 k-points): 2.5 min on 4 vCPUs (AMD EPYC).", "VASP, r²SCAN+SOC single point with band energies, 3 runs (4 atoms, 196 k-points): from 5.2 min (bands at 42 k-points) to 13 min (bands at 234 k-points) on 16 vCPUs (Intel Xeon), summing to 26 min.", "BoltzTraP2, band interpolation and Boltzmann transport (4 atoms, 5 bands, 374 irreducible k-points): 6 s on 4 vCPUs (AMD EPYC).", "BoltzTraP2, band interpolation and search for valleys (4 atoms, 5 bands, 374 irreducible k-points): 5 s on 4 vCPUs (AMD EPYC).", "Together these used 7.2 vCPU-hours."]}}